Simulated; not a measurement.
{"formula": "ScZrSeS", "space_group": "R3m", "property": "Bader charges", "method": {"name": "r²SCAN, with Bader's analysis of the density", "program": "our DFT code", "known_error": "In our tests on over 100 crystals, our DFT code's and VASP's mean charges of an element differed by 0.01 e in the median, and by about 0.3 e at most, in perchlorates, where our DFT code's match a calculation with all the electrons."}, "notes": ["A Bader charge is not an oxidation state: in a salt it's usually smaller, and in an alloy it also counts how the atoms share the space.", "Our own script averages the atoms' charges, and gives any maximum of the density on a bond between two like atoms of a non-metal or metalloid to those atoms.", "Electrons between the atoms, as in an electride, count as an atom's unless the density has a maximum there."], "values": {"mean_charges_e": {"Sc": 1.58, "Zr": 1.46, "Se": -1.39, "S": -1.65}, "mean_basin_volumes_Å3": {"Sc": 10.9, "Zr": 16.0, "Se": 26.2, "S": 22.8}}, "structure": {"cell": {"a": 3.636, "c": 19.854}, "sites": [["Sc", "3a", 0, 0, 0], ["Zr", "3a", 0, 0, 0.181], ["Se", "3a", 0, 0, 0.4212], ["S", "3a", 0, 0, 0.5921]], "relaxed_in": "r²SCAN", "starting_structure": "a calculated one from the Alexandria database"}, "ground_state": {"method": "r²SCAN", "program": "our DFT code", "energy_above_hull_meV_per_atom": 111, "magnetic_order": "none"}, "run_times": {"this_property": ["Our DFT code, r²SCAN single point with Bader charges (4 atoms, 2,916 k-points): 45 s on 4 vCPUs (Intel Xeon)."]}}